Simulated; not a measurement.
{"formula": "YAmN2", "space_group": "R-3m", "property": "optical response and colour of a metal", "method": {"name": "r²SCAN", "program": "dft", "known_error": "In our tests on 21 metals, its reflectance near 633 nm missed the measured one by 4 percentage points in the median, but by 19 to 28 in copper, TiN and AuAl₂, and in an earlier test by 38 in VN."}, "notes": ["The spectrum is that of independent particles, without local fields or spin–orbit coupling. The free electrons' damping isn't calculated, but taken as 0.1 eV. The transitions between bands are smeared by 0.1 eV, and their lifetimes, which would smooth peaks and dips, are left out.", "A reflectance is a flat surface's at normal incidence, and the colour is that of its mirror reflection in daylight. They and ε are means over polarisations. The film is free-standing and has that mean ε, and the sunlight is AM1.5G. The sphere is far smaller than the wavelength, and a value for a range is a mean over photon energy. The dip is the lowest clear local minimum from 390 to 750 nm, and its place is only rough.", "These are the figures of the magnetic order that is given, and can change much with that order. The plasma energy and colour can be far off if the moments are false. Correlation, which makes the electrons of a narrow f band heavier, is left out, so the real plasma energies are probably lower. r²SCAN misplaces the f levels of Am, so the transitions from or to them are unreliable.", "The lowest plasmon is taken as the first energy at which ε₁ rises through zero with an ε₂ under 2, or under 5 if that zero is sharp. The strongest peak of energy loss can lie far higher. Over 8 eV ε₁ often grazes zero, so the plasmon can be many eV wide, and another zero could have counted. Its energy hasn't been tested against measurement.", "The remaining notes are on the crystal's structure and ground state.", "Nearly all the compounds of Am from which the hull is built are copies of like elements' compounds, so a missing competing phase is likelier than usual.", "A partly filled 5f shell has several states in r²SCAN, and a calculation can end in one that is up to 0.1 eV per atom above the lowest, with another gap and another ranking of the magnetic orders. In our tests, r²SCAN's volumes for metals with moments on americium ran from 4 to 15% too large. In our tests against measurement, r²SCAN bound trivalent americium too weakly, by about 0.8 eV for each Am atom, and tetravalent by 0.4. So it can make americium divalent where it really isn't.", "The ground state's moments on americium are the spins alone, without the orbital moments that spin–orbit coupling brings. In trivalent americium, the usual kind, the orbital moment cancels the spin, so americium may really have no moment.", "DFT can miss strong correlation in the 5f bands of americium, so the real states at the Fermi level may be quite different.", "r²SCAN can give a metal moments that are too large, or that the real one lacks, and can choose the wrong order."], "values": {"unscreened_plasma_energy_of_free_electrons_eV": 2.64, "least_unscreened_plasma_energy_over_polarisations_eV": 1.77, "polarisation_of_plasmon_and_onset": "across c", "lowest_plasmon_eV": 12.75, "interband_onset_eV": null, "reflectance_percent": {"450 nm": 33, "550 nm": 26, "633 nm": 25, "650 nm": 25}, "permittivity_at_633_nm": {"ε1": 4.7, "ε2": 5.2}, "dip_in_reflectance": {"wavelength_nm": 600, "reflectance_percent": 25}, "interband_ε2": {"0.5 eV": 18, "0.75 eV": 14, "1 eV": 9.9, "1.25 eV": 7.9, "1.5 eV": 6.2, "2 eV": 5.1, "3 eV": 6.2, "5 eV": 3.5}, "colour_CIELAB": {"L*": 58, "a*": 1, "b*": -9, "C*": 9}, "sunlight_absorbed_by_an_opaque_piece_percent": 66, "daylight_through_a_10_nm_film_percent": 56, "width_of_hyperbolic_range_eV": 0.0, "absorption_of_a_small_sphere_in_water_um2_per_um3": {"400 to 700 nm": 16, "700 to 1350 nm": 12}, "mean_interband_ε2_from_800_to_2500_nm": 10}, "structure": {"cell": {"a": 3.495, "c": 17.14}, "sites": [["Y", "3a", 0, 0, 0], ["Am", "3b", 0, 0, 0.5], ["N", "6c", 0, 0, 0.2508]], "relaxed_in": "r²SCAN", "starting_structure": "a guess, made by putting other elements into another crystal's structure, with its cell estimated from like compounds, by learned potentials and a fit to DFT's volumes"}, "ground_state": {"method": "r²SCAN", "program": "dft", "energy_above_hull_meV_per_atom": 29, "magnetic_order": "ferromagnetic"}, "notes_on_the_results": {"notes": ["The free electrons' plasma energy is 2.64 eV (3.0 across c and 1.8 along c). The plasmon is given for light polarised across c, where the crystal conducts best. That polarisation's ε₁ first rises through zero at 1.31 eV, but with an ε₂ of 7.7 that is too damped to count as a plasmon. The lowest zero that is sharp, or has little loss, is the plasmon at 12.75 eV.", "Up to 8 eV, the mean ε₂ of the transitions between bands has a local peak of 8.6 at 2.7 eV. For light polarised across c, the ε₂ of the transitions between bands is already over 1 at 0.3 eV, the lowest energy that is looked at, so no onset is given. A clear window, in which it stays under 1 just above the plasmon, is looked for only where the plasmon lies under 5 eV.", "At 633 nm, depending on the polarisation, it reflects 24% across c and 28% along c, a contrast of 4 points.", "Between 0.5 and 5 eV, a small sphere of it in water absorbs with its most prominent peak at 1.44 eV, where its cross-section for each volume is 13 μm² per μm³ and ε is 1.1 + 6.9i for the polarisation that absorbs most. By 5 eV that cross-section has risen further, to 26. The sphere's plasmon needs ε₁ near −3.5 and a small ε₂.", "From 0.55 eV to 1.30 eV, ε₁ is negative for one polarisation and positive for another. But to count as hyperbolic it has to be larger in size than ε₂ in both, and no such range is 0.05 eV wide. Within that stretch it comes nearest at 0.84 eV, where ε is −7.4 + 15i across c and 6.3 + 10i along c.", "The remaining notes are on the crystal's structure and ground state.", "Spin–orbit coupling takes the ground state's density of states at the Fermi level from 0.49 to 0.63 per eV per atom."]}, "run_times": {"this_property": ["r²SCAN single point with independent-particle optics (4 atoms, 4,096 k-points, 37 empty bands, k·p interpolation between the k-points, spin-polarised): 3.7 min on 16 vCPUs (Intel Xeon)."]}}